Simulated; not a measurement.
{"material": "amorphous Si₆₀Al₂₅B₁₅ oxynitride with 42% N", "family": "silicate glasses and oxynitrides", "design": {"base": "Si", "second": "Al", "second_percent": 25, "third": "B", "third_percent": 15, "fourth": null, "fourth_percent": 0, "nitrogen": 42}, "nominal_atomic_percent": {"Al": 10.05, "B": 6.03, "N": 25.12, "O": 34.68, "Si": 24.12}, "method": "One cell of this glass, which learned potentials quenched from the melt and DFT then relaxed. One cell's values scatter about the glass's. Springs kept the hot anions from pairing. So fast a quench leaves more disorder than a real glass has, and the composition may really crystallise or unmix. VASP then calculated the cells in r²SCAN+rVV10 at one k-point, without spin. A learned potential proposes how the ions follow a strain or a field, and directions in which it slides are pinned. That can leave one cell's modulus a fifth too high. The moduli are Voigt's averages, an upper bound. Neighbours are counted within 1.32 times the cation's usual distance to its three nearest anions, and their means are over the cations. The mean bond length averages each kind of bond's median. The formation energy is from the elements' crystals and molecules, with no correction. The electrons' responses are plain r²SCAN's. The spectrum is of independent electrons on a finer mesh, with the empty bands raised by HSE06's shift. Tauc's line is fitted where α is 30,000 to 200,000 per cm, and no gap is given where it ends well below the cells' lowest transitions. The index is at 633 nm, from ε∞ in a finite field, with that spectrum's dispersion.", "check_against_measurements": {"summary": "Against measurements on dense films and bulk glasses of oxides and oxynitrides, this method's mean error, and its root-mean-square error in a change, were: density 1% low and 5% (45 cases); Young's modulus 18% low and 21% (29 cases); index 1% high and 3% (34 cases); dielectric constant κ 3% low and 37% (76 cases); Tauc gap 13% low and 23% (31 cases, and 1 with no value). Over amorphous materials of all sorts, they were 1% high and 2% for 50 bond lengths, and 1% high and 13% for 53 coordination numbers. No formation energy or thermal conductivity was compared.", "properties": {"density": {"bar": "met", "least_change_taken_as_resolved": "12%"}, "Young's modulus": {"bar": "missed, with an error in a change of 21% (23% among films), against a bar of 11% and 64% for predicting no change", "least_change_taken_as_resolved": "26%"}, "refractive index": {"bar": "missed, with an error in a change of 4.1% among films, against a bar of 3.5% and 19% for predicting no change", "least_change_taken_as_resolved": "7%"}, "dielectric constant κ": {"bar": "missed, with an error in a change of 37% (45% among films), against a bar of 15% and 90% for predicting no change", "least_change_taken_as_resolved": "45%"}, "Tauc gap": {"bar": "missed, with an error in a change of 23%, against a bar of 9% and 39% for predicting no change", "least_change_taken_as_resolved": "26%"}, "mean bond length": {"bar": "missed, with an error in a change of 2.7% among films, against a bar of 2% and 22% for predicting no change", "least_change_taken_as_resolved": "4%"}, "mean coordination number": {"bar": "missed, with an error in a change of 13% (15% among films), against a bar of 10% and 69% for predicting no change", "least_change_taken_as_resolved": "17%"}}}, "caution": "Some of these results are doubtful; see the notes after them.", "atoms_in_the_cell": {"Al": 10, "B": 6, "N": 24, "O": 34, "Si": 23}, "density_g_per_cm3": 2.789, "youngs_modulus_gpa": 150.429, "mean_coordination": 3.897, "mean_bond_length_angstrom": 1.694, "formation_energy_ev_per_atom": -2.11, "bulk_modulus_gpa": 96.437, "shear_modulus_gpa": 60.656, "failures": [], "structure_from_the_learned_potential": {"cubic_cell_side_angstrom": 10.364, "positions_angstrom": {"Al": [[4.497, 3.461, 3.701], [6.01, 8.245, 8.327], [4.985, 9.016, 5.474], [5.178, 0.491, 7.602], [3.618, 6.871, 6.614], [1.465, 8.295, 8.628], [2.189, 0.969, 9.55], [6.386, 6.116, 0.725], [3.574, 1.224, 4.943], [0.78, 9.14, 2.179]], "B": [[10.069, 7.58, 10.311], [4.464, 2.765, 8.712], [5.726, 2.75, 6.345], [2.878, 9.521, 7.221], [0.568, 5.914, 5.312], [1.248, 5.741, 10.252]], "N": [[5.642, 9.875, 9.114], [6.893, 3.603, 6.335], [3.715, 10.278, 6.339], [5.327, 2.085, 4.972], [8.292, 0.823, 4.95], [6.706, 4.41, 1.166], [4.907, 3.939, 9.455], [0.987, 4.598, 4.86], [10.309, 6.903, 4.522], [6.432, 10.219, 6.349], [0.133, 9.83, 3.784], [4.227, 3.575, 1.843], [0.621, 1.483, 8.737], [4.999, 2.303, 7.472], [2.541, 8.634, 2.362], [6.395, 1.824, 0.444], [6.286, 6.522, 9.228], [7.031, 9.564, 1.401], [1.069, 7.108, 9.917], [9.859, 8.431, 1.116], [5.716, 9.897, 3.974], [8.986, 2.959, 1.23], [8.412, 8.017, 3.458], [9.19, 5.112, 2.507]], "O": [[7.455, 3.338, 3.619], [3.627, 1.9, 9.383], [2.351, 8.235, 7.016], [2.833, 2.9, 4.345], [7.662, 8.063, 7.78], [7.932, 3.03, 8.965], [8.673, 0.529, 7.682], [5.092, 7.878, 6.848], [1.258, 3.819, 2.201], [7.531, 7.036, 1.438], [4.589, 6.037, 0.565], [2.569, 9.828, 8.558], [2.417, 5.098, 0.21], [2.028, 0.342, 0.881], [3.421, 5.188, 6.109], [0.191, 2.192, 3.723], [3.182, 0.672, 3.349], [8.992, 6.986, 9.708], [10.359, 9.221, 8.845], [1.016, 6.002, 6.642], [9.557, 3.199, 6.968], [4.689, 10.173, 1.388], [0.513, 1.167, 5.989], [1.807, 3.259, 7.143], [5.435, 4.787, 4.302], [8.778, 0.72, 10.157], [3.143, 5.963, 2.746], [3.787, 7.715, 4.764], [0.148, 4.911, 0.052], [5.057, 7.787, 2.51], [9.204, 8.94, 6.003], [7.889, 5.669, 4.767], [8.353, 5.363, 7.746], [3.672, 6.353, 8.367]], "Si": [[6.554, 0.768, 4.82], [3.111, 10.205, 1.999], [8.157, 3.772, 7.544], [7.936, 6.68, 8.557], [10.2, 4.175, 1.443], [8.155, 10.119, 6.39], [7.943, 3.949, 2.189], [8.273, 8.391, 1.778], [4.762, 5.63, 9.247], [6.063, 0.129, 0.252], [6.913, 4.389, 4.783], [10.01, 0.928, 4.569], [9.674, 8.515, 4.516], [5.495, 3.328, 0.657], [1.3, 3.372, 3.771], [8.901, 6.333, 3.662], [0.494, 2.266, 7.236], [5.747, 9.252, 2.464], [9.73, 0.326, 8.889], [1.948, 4.631, 6.297], [3.547, 7.502, 3.146], [3.478, 5.065, 1.417], [8.083, 2.191, 10.359]]}}, "structure_relaxed_by_dft": {"cubic_cell_side_angstrom": 10.347, "positions_angstrom": {"Al": [[4.479, 3.467, 3.711], [5.995, 8.22, 8.32], [4.984, 9.002, 5.464], [5.145, 0.479, 7.592], [3.604, 6.864, 6.591], [1.465, 8.262, 8.602], [2.181, 0.947, 9.539], [6.378, 6.105, 0.721], [3.555, 1.222, 4.935], [0.789, 9.191, 2.127]], "B": [[10.056, 7.576, 10.288], [4.45, 2.751, 8.706], [5.713, 2.748, 6.345], [2.85, 9.511, 7.188], [0.568, 5.914, 5.325], [1.249, 5.727, 10.22]], "N": [[5.623, 9.848, 9.099], [6.886, 3.593, 6.33], [3.693, 10.268, 6.319], [5.309, 2.083, 4.965], [8.28, 0.827, 4.948], [6.694, 4.4, 1.168], [4.883, 3.928, 9.445], [0.988, 4.599, 4.873], [10.313, 6.905, 4.526], [6.414, 10.207, 6.34], [0.146, 9.834, 3.76], [4.212, 3.56, 1.855], [0.612, 1.477, 8.733], [4.987, 2.29, 7.468], [2.535, 8.624, 2.361], [6.387, 1.819, 0.449], [6.281, 6.497, 9.203], [7.019, 9.551, 1.398], [1.075, 7.098, 9.909], [9.845, 8.438, 1.098], [5.707, 9.882, 3.964], [8.981, 2.952, 1.227], [8.414, 8.015, 3.45], [9.188, 5.108, 2.503]], "O": [[7.452, 3.33, 3.615], [3.625, 1.871, 9.392], [2.332, 8.219, 6.981], [2.82, 2.905, 4.354], [7.648, 8.056, 7.758], [7.922, 3.023, 8.949], [8.66, 0.536, 7.666], [5.076, 7.871, 6.84], [1.268, 3.837, 2.201], [7.52, 7.026, 1.432], [4.584, 6.017, 0.571], [2.564, 9.797, 8.547], [2.422, 5.083, 0.192], [1.98, 0.311, 0.896], [3.431, 5.172, 6.112], [0.173, 2.214, 3.721], [3.18, 0.698, 3.33], [8.984, 6.967, 9.684], [10.341, 9.189, 8.814], [1.019, 5.985, 6.673], [9.55, 3.189, 6.945], [4.676, 10.157, 1.382], [0.53, 1.163, 5.977], [1.819, 3.246, 7.151], [5.432, 4.789, 4.299], [8.753, 0.701, 10.141], [3.12, 5.949, 2.744], [3.784, 7.692, 4.76], [0.154, 4.884, 0.03], [5.047, 7.765, 2.505], [9.206, 8.939, 5.991], [7.893, 5.662, 4.762], [8.351, 5.356, 7.715], [3.658, 6.366, 8.36]], "Si": [[6.541, 0.772, 4.811], [3.11, 10.185, 2.001], [8.151, 3.763, 7.525], [7.932, 6.669, 8.532], [10.187, 4.171, 1.434], [8.133, 10.098, 6.383], [7.937, 3.944, 2.186], [8.27, 8.382, 1.77], [4.745, 5.616, 9.231], [6.052, 0.127, 0.248], [6.913, 4.384, 4.781], [9.994, 0.932, 4.558], [9.68, 8.518, 4.502], [5.477, 3.32, 0.668], [1.291, 3.382, 3.773], [8.906, 6.335, 3.66], [0.5, 2.253, 7.231], [5.745, 9.227, 2.462], [9.711, 0.312, 8.873], [1.951, 4.619, 6.306], [3.531, 7.488, 3.139], [3.459, 5.043, 1.419], [8.071, 2.183, 10.345]]}}, "notes_on_the_results": {"known_limit": "Over the 6 cells of amorphous Si₆₀Al₂₅B₁₅ oxynitride with 42% N, 3 of the 36 B atoms have only two neighbours. The learned potential's fast quench often leaves such atoms, so boron's coordination here, and the properties that depend on it, needn't be a real glass's."}, "run_times": ["melt and quench on the learned potential PET-MAD-S 1.6, 6 runs (97 to 102 atoms): 4,579 to 5,098 s each on 4 vCPUs (AMD EPYC).", "r²SCAN+rVV10 relaxation in VASP, 6 runs (97 to 102 atoms): 163 to 452 s each on 16 vCPUs (AMD EPYC, Intel Xeon).", "r²SCAN response to a field in VASP, 4 runs (97 to 102 atoms): 535 to 1,234 s each on 16 vCPUs (AMD EPYC, Intel Xeon).", "r²SCAN+rVV10 force constants in VASP, 4 runs (97 to 102 atoms): 358 to 825 s each on 16 vCPUs (AMD EPYC, Intel Xeon).", "r²SCAN+rVV10 elastic constants in VASP, 6 runs (97 to 102 atoms): 483 to 1,062 s each on 16 vCPUs (AMD EPYC, Intel Xeon).", "HSE06 levels in VASP, 4 runs (97 to 102 atoms): 78 to 110 s each on 16 vCPUs (AMD EPYC, Intel Xeon).", "r²SCAN optical spectrum in VASP, 4 runs (97 to 102 atoms): 280 to 363 s each on 16 vCPUs (AMD EPYC, Intel Xeon)."]}